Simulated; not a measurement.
{"formula": "CaSc2O4", "space_group": "Pnma", "property": "vacancy", "of": {"defect": "Sc vacancy", "site": ["Sc", "4c", 0.0701, 0.25, 0.3876], "ends_as": "Ca on Sc's site beside a vacancy of Ca", "charge": 0}, "method": {"name": "r²SCAN supercell, relaxed in a fixed cell", "program": "dft", "known_error": "In 25 pure metals the vacancy's energy was 0.3 eV from the measured one on average and up to 1.1 eV off, and five vacancies other than O's in compounds with a gap were 0.2 to 1.1 eV too low; no alloy or metallic compound was checked, and of magnetic compounds only two oxides, whose O vacancies were 0.3 and 0.9 eV too high."}, "notes": ["It is in a supercell of 112 atoms that repeats every 11.3 Å.", "In the compound the chemical potential of Sc is at most its element's, and wherever it is lower, the vacancy costs less by as much.", "Only the neutral defect was calculated, though in a crystal with a gap a charged one may cost less.", "An element's sites are numbered in the order in which the structure lists them.", "The remaining notes are on the crystal's structure and ground state.", "The gap in r²SCAN is typically 20 to 30% too narrow, by our tests."], "caution": "Some of these results are doubtful; see the notes after them.", "values": {"formation_energy_with_its_atom_put_in_its_element_eV": 13.04, "the_same_with_no_atom_moved_eV": 14.97, "element_as": "hcp Sc (space group P6_3/mmc, ferromagnetic in r²SCAN, unlike the real metal; the moments lower that metal by about 40 meV per Sc atom)", "change_of_net_moment_muB": null}, "structure": {"cell": {"a": 9.44, "b": 3.138, "c": 11.095}, "sites": [["Ca", "4c", 0.2443, 0.25, 0.1527], ["Sc", "4c", 0.0701, 0.25, 0.3876], ["Sc", "4c", 0.0802, 0.25, 0.893], ["O", "4c", 0.08, 0.25, 0.5756], ["O", "4c", 0.2923, 0.25, 0.8281], ["O", "4c", 0.3765, 0.25, 0.524], ["O", "4c", 0.4781, 0.25, 0.284]], "relaxed_in": "r²SCAN", "starting_structure": "a measured one from the Crystallography Open Database"}, "ground_state": {"method": "r²SCAN", "program": "dft", "energy_above_hull_meV_per_atom": 0, "magnetic_order": "none"}, "notes_on_the_results": {"notes": ["Of the sites that DFT relaxed, the cheapest is Sc1.", "Relaxing moves the nearest atoms: 6 O by 0.11 to 0.24 Å outwards. One Ca atom moves into the empty site and leaves its own, so the defect is an antisite beside a vacancy of Ca. The distances that shorten by 0.4 Å or more, to under 3.6 Å, are 1 Ca–Ca from 5.19 to 3.20 Å, 2 Ca–Sc from 4.40 to 3.18 Å, 1 Ca–O from 4.94 to 2.34 Å, 2 Ca–Sc from 6.11 to 3.40 Å, 2 Ca–O from 4.57 to 2.43 Å and 1 Ca–O from 4.30 to 3.14 Å.", "It has no moment in this cell, where both spins share an odd number of electrons equally, though a lone vacancy would have at least one unpaired. A state with 2.3 μB lies 0.08 eV lower in this cell. It was set aside, since it lies higher once each has its estimated correction for band filling. That estimate is rough for such a vacancy, so its moment is unsure. The crystal's gap in r²SCAN is 4.03 eV, and the vacancy leaves 3.0 holes in the valence band or near it. Electrons or holes crowd the band of so small a cell, and an estimate of that, 0.50 eV, has been taken off the energy. Even so, the vacancy's energy can lie 0.5 eV from a lone one's.", "Many real oxides, nitrides and halides trap a hole on one or two anions beside a cation's vacancy, and a functional without exact exchange tends to spread it. So such a vacancy's empty levels may lie much deeper in the gap, and nothing here shows that it is a shallow acceptor.", "A learned potential (PET-OMat) gave DFT its first guesses. It also pushed the atoms around this vacancy to look for other minima, and the lowest that it reached in that way led DFT to a higher form. Eight further starting structures for DFT had a new bond between two of the vacancy's anions. Those gave no clearly lower form. The potential also relaxed nearby atoms of other elements into the empty site. Only its lowest result was a further starting structure for DFT, with one Ca moved in from 3.1 Å away. That led to the lowest form. No run began with a new bond between the anions around the site that the Ca left, which might lower the form with the moved Ca. A form with the site still empty could persist behind a barrier, which wasn't calculated. Such a starting structure might lower another site too. Such a search can miss a still lower form. Also relaxed: Sc1 from a pushed guess, 0.29 eV higher, but 0.21 eV lower without our estimates for crowded bands (its largest move is O's 1.09 Å and its shortest new contact is O–O at 1.35 Å); Sc1 from its first guess, 0.38 eV higher (its largest move is Ca's 0.45 Å); Sc1 from a starting structure with bonded anions, 0.85 eV higher (its largest move is O's 1.87 Å and its shortest new contact is O–O at 1.38 Å); Sc2 from a starting structure with bonded anions, 0.87 eV higher; Sc2 from its first guess, 0.90 eV higher; Sc1 from a starting structure with bonded anions, 0.97 eV higher; Sc2 from a starting structure with bonded anions, 1.02 eV higher; Sc2 from a starting structure with bonded anions, 1.10 eV higher; Sc2 from a starting structure with bonded anions, 1.56 eV higher. Part of that comparison is only on the relaxation's coarser k-points."]}, "run_times": {"this_property": ["The learned potential PET-OMat, relaxations of a supercell with a vacancy (111 atoms, 2 defect positions): 42 s on 16 vCPUs (Intel Xeon).", "r²SCAN relaxation in a fixed cell, 27 runs (111 atoms, 4 k-points): from 40 s (5 steps) to 7.6 min (spin-polarised, 9 steps) on 16 vCPUs, summing to 52 min.", "r²SCAN relaxation in a fixed cell, 2 runs (4 k-points): 2.8 min (112 atoms, 5 steps) and 3.7 min (111 atoms, 4 steps) on 4 vCPUs (Intel Xeon).", "r²SCAN single point, 30 runs (111 atoms, spin-polarised): from 38 s (4 k-points) to 3.1 min (16 k-points) on 16 vCPUs (AMD EPYC), summing to 34 min.", "r²SCAN single point, 7 runs: from 10 s (28 atoms, 16 k-points) to 11 min (111 atoms, 4 k-points, spin-polarised) on 4 vCPUs, summing to 36 min.", "Together these used 26 vCPU-hours.", "Its runs, timed or not, include those on the perfect crystal, but not any shared ones behind its element's energy.", "Besides those, the learned potential PET-OMat, relaxations with an atom of another element moved into the empty site: 15 min on 16 vCPUs (Intel Xeon), for 64 vacancies at once."]}}